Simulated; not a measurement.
{"material": "amorphous Ti₈₈Hf₁₂ oxide", "nominal_atomic_percent": {"Hf": 4.0, "O": 66.67, "Ti": 29.33}, "how_its_cells_were_made": "The learned potential PET-MAD-S 1.6 cooled 6 melts of about 99 atoms (starting temperature 2500 to 3500 K) at 55 to 77 K/ps, with its pressure corrected to DFT's, to 45% of their starting temperature, and then to 300 K in a few ps. VASP, in r²SCAN+rVV10 without spin, then relaxed each glass's atoms and volume at 0 K. Springs kept the hot anions from pairing. So fast a quench leaves more disorder than a real glass has, and the composition may really crystallise or unmix.", "cell": "Number 3 of 6. One cell's values scatter about the glass's.", "atoms_in_the_cell": {"Hf": 4, "O": 66, "Ti": 29}, "structure": {"method": "A learned potential's quench, last relaxed in r²SCAN+rVV10 by our DFT code.", "cubic_cell_side_angstrom": 10.43, "positions_angstrom": {"Hf": [[5.91, 9.63, 6.73], [8.64, 6.93, 1.06], [0.12, 1.0, 9.05], [9.78, 0.21, 5.86]], "O": [[1.93, 7.08, 6.45], [9.59, 4.74, 7.86], [2.02, 0.3, 9.1], [5.47, 7.66, 7.55], [4.21, 6.36, 5.62], [10.06, 9.86, 10.38], [7.89, 3.2, 10.09], [6.27, 2.63, 4.94], [1.54, 3.72, 4.2], [7.78, 8.64, 10.43], [4.28, 9.42, 2.39], [3.28, 3.77, 9.83], [9.65, 8.98, 4.65], [7.63, 7.18, 4.36], [5.21, 2.0, 2.42], [5.78, 0.62, 8.11], [8.48, 4.3, 5.43], [0.67, 0.51, 2.17], [5.05, 3.31, 7.11], [6.49, 0.58, 0.37], [7.57, 3.9, 2.73], [1.48, 5.34, 1.36], [4.8, 0.58, 5.48], [8.71, 1.51, 1.62], [7.76, 10.3, 5.53], [4.85, 4.34, 1.79], [1.24, 9.71, 5.75], [4.04, 3.79, 4.52], [6.24, 5.18, 4.39], [3.75, 5.59, 7.95], [3.98, 0.8, 0.49], [1.58, 4.52, 6.52], [2.64, 1.92, 6.27], [6.77, 4.78, 8.0], [3.0, 8.56, 4.44], [5.44, 6.0, 9.9], [10.18, 7.42, 8.18], [5.45, 2.88, 9.82], [6.99, 10.05, 2.65], [0.05, 1.87, 7.18], [9.23, 5.02, 0.47], [5.94, 8.73, 4.84], [6.83, 6.5, 1.75], [7.99, 6.6, 9.49], [1.15, 8.2, 2.98], [3.35, 6.85, 1.02], [9.03, 8.83, 2.16], [1.96, 6.15, 3.96], [4.6, 6.92, 3.03], [7.69, 2.32, 7.44], [3.79, 9.26, 6.86], [2.72, 1.0, 3.86], [7.49, 8.78, 7.92], [10.19, 6.56, 5.52], [2.4, 2.79, 1.53], [1.38, 5.49, 9.29], [2.68, 7.95, 9.01], [9.86, 9.93, 7.73], [8.44, 0.76, 9.46], [0.32, 2.76, 9.97], [2.23, 9.02, 0.88], [0.14, 7.5, 0.48], [10.39, 3.38, 2.33], [9.54, 5.93, 2.89], [0.18, 1.66, 4.65], [5.04, 8.81, 9.96]], "Ti": [[3.02, 10.14, 5.3], [3.24, 9.74, 9.93], [8.2, 10.37, 0.88], [5.56, 6.96, 4.55], [0.38, 9.25, 1.62], [6.82, 1.65, 9.14], [7.81, 9.06, 4.09], [0.32, 6.03, 7.17], [5.1, 6.06, 1.31], [2.79, 5.15, 5.21], [1.78, 6.91, 10.34], [4.14, 2.66, 0.76], [8.75, 3.3, 1.37], [1.08, 2.76, 5.95], [5.78, 3.55, 3.42], [5.43, 0.26, 1.86], [4.91, 4.49, 8.71], [0.72, 4.98, 2.94], [8.38, 4.78, 9.17], [1.56, 3.96, 0.04], [6.29, 7.75, 9.24], [0.95, 7.95, 4.89], [3.1, 8.11, 2.54], [3.52, 7.4, 7.41], [7.05, 3.59, 6.5], [8.13, 5.38, 4.07], [9.06, 8.67, 8.85], [1.42, 1.91, 3.03], [4.41, 2.35, 5.72]]}}, "density": {"method": "The volume that VASP's r²SCAN+rVV10 gave after the learned potential's quench.", "known_error": "It was 4% from the measured density (root mean square) in 45 oxide glasses and dense films.", "g_per_cm3": 4.62}, "thermal_conductivity": {"method": "Calculated by the harmonic theory of Allen and Feldman, in r²SCAN+rVV10 without spin, by our plane-wave PAW DFT code. That relaxed the cell's atoms again at its volume, to 0.003 eV/Å, and found its force constants by perturbation theory, at 500 eV and Γ. They were interpolated to 4×4×4 wavevectors, with the long-ranged forces of the Born charges. A mode's diffusivity sums its couplings to the others by the heat flux, and we gave that sum's delta function a Gaussian's standard deviation of 1.2 meV, which is four spacings of the lower half of the modes. The modes have Bose–Einstein statistics, and the structure is frozen at every temperature. Anharmonicity, the long free paths of sound waves, any electrons' heat and a film's interfaces are left out.", "known_error": "It usually reads low, and it failed its check on films. For about 55 bulk oxide glasses at room temperature, it gave a median 0.8 of the measured value, and 0.65 to 1.1 for eight in ten. About a quarter of those were measured as diffusivities, which we multiplied by our own heat capacities. For 19 oxide and nitride films the median was 0.8 too, but that range was 0.5 to 1.6, and it predicted the changes between one laboratory's films no better than assuming none. In–Zn and In–Ga–Zn oxides read 0.45 to 0.75, and no oxide of Hf or Zr could be checked. Other temperatures are nearly unchecked, and the cold values can be much lower still, as Si₃N₄'s was at 100 K.", "at_300_k_w_per_m_k": 1.13, "along_x_y_and_z_at_300_k_w_per_m_k": [1.15, 1.18, 1.06], "by_temperature_w_per_m_k": {"100 K": 0.482, "150 K": 0.726, "200 K": 0.906, "250 K": 1.04, "300 K": 1.13, "400 K": 1.25, "500 K": 1.32, "600 K": 1.36}}, "dielectric_response": {"method": "Perturbation theory in r²SCAN+rVV10 by our DFT code, on a shifted 2×2×2 mesh, with the ions' part from the harmonic modes at Γ. One soft mode can dominate that part in a cell.", "known_error": "These weren't themselves checked against measurements. In 356 oxide cells both constants were a median 2% above those of a method in VASP, whose static constant erred by about 25% against measured oxides. That one was 1.6 to 1.8 times too high for five of nine films with much La or Zr, and only 0.4 to 0.6 of the four highest measured constants, those of Nb₂O₅, SrTa₂O₆, LaLuO₃ and a bismuth borate.", "electronic_dielectric_constant": 5.48, "static_dielectric_constant": 28.5, "mean_born_charges_e": {"Hf": 5.58, "O": -2.67, "Ti": 5.32}}, "run_times": ["r²SCAN+rVV10 relaxation, perturbation theory with a field and Allen–Feldman sums in our DFT code (99 atoms): 527 s on 16 vCPUs (AMD EPYC)."]}